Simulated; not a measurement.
{"formula": "ZrF4", "space_group": "P2_1/c", "property": "point defect", "of": {"defect": "interstitial Zr"}, "method": {"name": "HSE06 supercell at one k-point, with the atoms held where r²SCAN left them after a search in PBEsol, and corrected for its size", "program": "VASP 6.6.1, with our DFT code for the band gap and the permittivities, and pydefect 0.10.1 for the correction", "known_error": "This sort of defect wasn't checked systematically, but donors' levels deeper than 0.1 eV were 0.3 eV from measured ones on average, and anion vacancies' 0.5 eV."}, "notes": ["Charges from +4 to +2 were calculated, in a supercell of 80 atoms whose images lie 10.1 Å apart. There, at one mean-value k-point, away from Γ, VASP relaxed ten defect structures with PBEsol, and then, with r²SCAN, the best at each charge that the defect held. A relaxation stops, often at its first step in the second functional, once it is predicted to gain under 4 meV more in the first or 8 meV in the second, and that gain is counted. One that runs out of steps may have up to 50 meV left. The size correction (after Kumagai and Oba) uses a static permittivity of 8.7 to 12.4 by axis.", "Where Zr has a partly filled d or f shell, its levels are less sure, since its structures and spins come from semilocal functionals, and a hybrid too can misplace such a shell.", "Each charge's spin was chosen at a k-point that splits degenerate levels, and in PBEsol unless another came close there, so a higher one may be the true one. Only its likeliest places were calculated, so a lower one may have been missed. Only the nearest neighbours are listed, so longer bonds may be left out.", "The remaining notes are on the crystal's structure and ground state.", "The measured crystal that matches it was made under high pressure, and may be only metastable at normal pressure.", "The gap of a halide in r²SCAN is typically 25 to 35% too narrow, by our tests."], "caution": "Some of these results are doubtful; see the notes after them.", "values": {"host_band_gap_eV": 7.84, "stable_charges": null, "transition_levels": [{"charges": "+4/+2", "above_valence_band_eV": 5.82, "below_conduction_band_eV": 2.02}, {"charges": "+2/+1", "above_valence_band_eV": null, "below_conduction_band_eV": null}, {"charges": "+1/0", "above_valence_band_eV": null, "below_conduction_band_eV": null}]}, "structure": {"cell": {"a": 5.589, "b": 5.602, "c": 7.98, "beta": 105.91}, "sites": [["Zr", "4e", 0.2117, 0.1666, 0.1698], ["F", "4e", 0.0053, 0.0399, 0.7086], ["F", "4e", 0.1414, 0.6578, 0.5213], ["F", "4e", 0.3131, 0.2405, 0.4522], ["F", "4e", 0.4827, 0.0423, 0.7348]], "relaxed_in": "r²SCAN", "starting_structure": "a measured one from the Crystallography Open Database"}, "ground_state": {"method": "r²SCAN", "program": "our DFT code", "energy_above_hull_meV_per_atom": 0, "magnetic_order": "none"}, "notes_on_the_results": {"notes": ["VASP then ran HSE06 on three of the defect's structures and on the perfect cell, with the atoms held. Those are the states that were stable in r²SCAN or might become so, with any other spin that lay lowest in PBEsol but that neither of the two could hold, and the hybrid hasn't tested any other charge. The valence-band top is the perfect cell's highest level, moved by r²SCAN's step from its k-point to the true top, and the gap of 7.8 eV is HSE06's by our DFT code.", "The study in r²SCAN has these doubts. Whether a charge more negative than +2 is stable isn't known, since that turns on an energy that this method can't give. The hybrid ran only on its structures, so a level beside a charge of +1 and 0 isn't settled here either.", "As the Fermi level rises through the gap, the defect's charge seems to go from +4 to +2, then +1, then 0. (+4/+2) lies 5.82 eV above the valence-band top and 2.02 eV below the conduction-band bottom. It takes more than one electron at once (negative U), and there the charge +3 lies 0.10 eV higher. (+2/+1) isn't settled: at a charge of +1, its electron might trap itself in so polar a crystal, and no distortion that would trap it was calculated. (+1/0) isn't settled: at a charge of +1, its electron might trap itself in so polar a crystal, and no distortion that would trap it was calculated. It isn't known whether the defect can turn negative.", "Counting from the valence-band top, the study from r²SCAN's energies, in the same gap, has (+4/+2) at 5.68 eV; (+2/+1) not settled; (+1/0) not settled. Not all of that study's levels are settled.", "At a charge of +4, it has 8 F at 1.98 to 2.28 Å, and one F atom has moved 0.8 Å towards it. At a charge of +2, it has 8 F at 2.15 to 2.27 Å.", "HSE06 often makes so wide a gap too narrow, by a few tenths of an eV or, in the widest, by over 2 eV, so levels may lie further from one edge or both than is given, and one just inside the true gap may be missed."]}, "run_times": {"this_property": ["Our DFT code, r²SCAN single point (20 atoms, 40 k-points): 8 s on 4 vCPUs (AMD EPYC).", "Our DFT code, HSE06 single point with band energies (20 atoms, 24 k-points, bands at 4 k-points): 82 s on 16 vCPUs (AMD EPYC).", "Our DFT code, r²SCAN single point with band energies (20 atoms, 90 k-points, bands at 4 k-points): 16 s on 4 vCPUs (AMD EPYC).", "Our DFT code, r²SCAN DFPT Γ-point phonons, permittivity and Born charges with their ground state (20 atoms, 40 k-points, further k-points of its own for the field's response): 41 s on 16 vCPUs (AMD EPYC).", "pydefect, finite-size charge corrections, 16 runs: 2 to 3 s each on 4 vCPUs (AMD EPYC), summing to 37 s.", "Its runs, timed or not, include those on the perfect crystal, and the semilocal search for the defect's structures."]}}